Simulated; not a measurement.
{"formula": "NaNpVCl6", "space_group": "P-31c", "property": "effective masses", "method": {"name": "r²SCAN+U+rVV10 without spin–orbit coupling or phonons, as the bare bands' conductivity masses, averaged over each edge's carriers at 300 K", "program": "The DFT code and BoltzTraP2 26.3.1"}, "notes": ["A carrier's mass is the harmonic mean over directions.", "The distance to the next band is the least at one k-point, among the states within 0.1 eV of the edge.", "The masses are averaged over magnetic domains.", "The moments are held in their order, which a real crystal may have lost at 300 K. Another order, even of nearly the same energy, can halve or double a heavy mass.", "Values are capped at 50 mₑ. A heavier mass is only rough, and the interpolation's noise can make it far too light.", "These masses can depend strongly on the U, and with the same U two codes differed by a quarter in one of our tests. Real carriers in such a crystal may hop as small polarons, which are left out.", "In reality an actinide's 5f bands are much changed by spin–orbit coupling and by correlation, which are left out, so the figures for any edge that is made of them are only a rough guide.", "The remaining notes are on the crystal's structure and ground state.", "A partly filled 5f shell has several states in r²SCAN, and a calculation can end in one that is up to 0.1 eV per atom above the lowest, with another gap and another ranking of the magnetic orders.", "The ground state's moments on neptunium are the spins alone, without the orbital moments that spin–orbit coupling brings. The real moments on neptunium, and their order, may be quite different, or they may vanish.", "r²SCAN puts the filled 5f levels of neptunium too high and the empty ones too low, so the real gap may be much wider than r²SCAN's, as it was by 1.5 to 2 eV in our tests of three dioxides.", "With spin–orbit coupling a gap in r²SCAN+U+rVV10 is usually too narrow, so it needn't be nearer the real one than the gap without.", "r²SCAN+U+rVV10 can choose the wrong magnetic order, or give one to a crystal that really has none."], "caution": "Some of these results are doubtful; see the notes after them.", "structure": {"cell": {"a": 6.662, "c": 12.017}, "sites": [["Na", "2b", 0, 0, 0], ["Np", "2c", "1/3", "2/3", 0.25], ["V", "2d", "2/3", "1/3", 0.25], ["Cl", "12i", 0.0287, 0.3622, 0.6284]], "relaxed_in": "r²SCAN+U+rVV10 (U = 1 eV on V)", "starting_structure": "a calculated one from the Alexandria database"}, "values": {"electron_mass_mₑ": "over 50", "electron_masses_by_direction_mₑ": {"in the ab plane": "over 50", "along c": "over 50"}, "electron_density_of_states_mass_mₑ": 20, "effective_density_of_conduction_states_at_300_K_per_cm3": 2.3e+21, "distance_to_the_next_conduction_band_of_its_spin_eV": 0.0, "hole_mass_mₑ": "over 50", "hole_masses_by_direction_mₑ": {"in the ab plane": "over 50", "along c": "over 50"}, "hole_density_of_states_mass_mₑ": 25, "effective_density_of_valence_states_at_300_K_per_cm3": 3.1e+21, "distance_to_the_next_valence_band_of_its_spin_eV": 0.0}, "ground_state": {"method": "r²SCAN+U+rVV10", "program": "dft", "energy_above_hull_meV_per_atom": 58, "magnetic_order": "antiferromagnetic"}, "notes_on_the_results": {"notes": ["Electrons: 97 mₑ in the ab plane and 1300 along c, with a harmonic mean of 140. Their density-of-states mass, with all bands and valleys, is 20.5 mₑ. At the edge's own wavevector, the next band of its spin lies 0.01 eV higher. Among the states within 0.1 eV of the edge, that vertical distance falls to zero.", "Holes: 1000 mₑ in the ab plane and 1200 along c, with a harmonic mean of 1100. Their density-of-states mass, with all bands and valleys, is 24.8 mₑ. At the edge's own wavevector, the next band of its spin lies 0.01 eV lower. Among the states within 0.1 eV of the edge, that vertical distance falls to zero.", "The gap of these bands, 1.90 eV, is well under HSE06's, 3.78, so their edges may be other states than the real ones, or have other shapes.", "The magnetic cell is twice as large as the crystal's primitive cell. That folds the bands, so the next band can be the same one, brought from another wavevector.", "The remaining notes are on the crystal's structure and ground state.", "In its magnetic order, a distortion strains the crystal by up to 0.9% and shifts atoms by up to 0.03 Å, which is averaged out in the structure that is given.", "The ground state's band edges weren't searched for again with spin–orbit coupling, so its gap with that may be too wide."], "on_the_method": {"known_error": "We have no test on magnets or on bands as narrow as its electrons' and holes', whose masses depend strongly on the functional and the U, and whose real carriers often hop as small polarons."}}, "run_times": {"this_property": ["r²SCAN+U+rVV10 single point with band energies, 4 runs (36 atoms, 54 k-points, spin-polarised): from 3.4 min (bands at 31 k-points) to 18 min (bands at 320 k-points) on 16 vCPUs (Intel Xeon), summing to 44 min.", "BoltzTraP2, band interpolation and Boltzmann transport (36 atoms, 28 bands, 31 irreducible k-points): 5 s on 4 vCPUs (AMD EPYC).", "Together these used 12 vCPU-hours."]}}